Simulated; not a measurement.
{"material": "amorphous Ge₃₀As₂₅Se₄₅", "nominal_atomic_percent": {"As": 25.0, "Ge": 30.0, "Se": 45.0}, "how_its_cells_were_made": "A learned potential (a NEP) cooled 6 melts of about 100 atoms (starting temperature 1200 K) at 0.7 K/ps, under 0.3 GPa, and another, PET-MAD, annealed them. VASP, in r²SCAN+rVV10 without spin, then relaxed each glass's atoms and volume at 0 K. The melts were cooled under a load, which was chosen to bring six trial glasses near their measured densities. So fast a quench leaves more disorder than a real glass has, and the composition may really crystallise or unmix.", "cell": "Number 2 of 6. One cell's values scatter about the glass's.", "atoms_in_the_cell": {"As": 26, "Ge": 31, "Se": 46}, "structure": {"method": "A learned potential's quench, last relaxed in r²SCAN+rVV10 by our DFT code.", "cubic_cell_side_angstrom": 14.304, "positions_angstrom": {"As": [[9.77, 4.29, 1.17], [1.19, 4.05, 11.73], [8.2, 1.05, 4.61], [4.77, 3.83, 10.18], [8.09, 11.04, 11.12], [12.29, 4.1, 7.03], [9.33, 3.7, 7.69], [6.62, 12.11, 3.79], [7.87, 11.43, 5.81], [9.77, 1.55, 13.19], [3.39, 2.95, 12.01], [5.24, 6.8, 12.62], [5.26, 12.7, 8.44], [8.9, 0.52, 2.3], [7.76, 12.91, 12.78], [8.55, 12.36, 2.24], [2.77, 12.72, 8.51], [6.69, 6.15, 6.43], [2.27, 9.43, 8.29], [10.15, 13.38, 13.17], [9.09, 12.57, 9.38], [13.51, 4.8, 1.25], [11.28, 2.81, 8.93], [14.05, 7.69, 2.53], [5.47, 0.31, 9.97], [4.11, 2.87, 5.97]], "Ge": [[2.01, 7.24, 1.58], [13.69, 3.1, 3.03], [5.23, 8.26, 0.78], [13.96, 10.96, 10.34], [2.38, 8.93, 4.75], [5.83, 10.83, 10.02], [0.97, 3.85, 14.19], [3.99, 6.16, 10.51], [11.31, 7.53, 0.05], [3.2, 13.86, 1.39], [3.33, 2.94, 8.35], [11.73, 4.19, 13.96], [9.72, 8.56, 5.64], [5.97, 0.18, 4.12], [0.28, 3.33, 6.67], [0.27, 0.99, 2.08], [9.83, 11.68, 4.26], [2.87, 12.34, 10.95], [5.17, 10.06, 3.14], [1.63, 10.86, 0.96], [7.79, 14.19, 10.71], [1.94, 0.83, 8.61], [11.02, 12.85, 10.9], [8.35, 9.15, 1.36], [7.79, 5.31, 0.06], [4.17, 7.79, 8.64], [4.5, 4.6, 13.49], [6.39, 3.78, 6.27], [11.21, 0.4, 3.11], [12.76, 14.0, 9.45], [10.66, 6.76, 7.88]], "Se": [[13.13, 8.91, 0.71], [7.41, 2.33, 8.0], [6.3, 3.45, 0.14], [10.11, 6.25, 5.6], [6.59, 9.97, 14.1], [8.63, 2.08, 11.15], [7.44, 9.08, 5.32], [7.55, 3.34, 4.21], [4.68, 0.5, 6.1], [7.13, 6.79, 1.8], [11.62, 2.57, 4.06], [1.42, 1.53, 0.04], [0.18, 1.16, 10.25], [11.85, 10.62, 11.34], [11.87, 6.08, 12.55], [12.01, 2.26, 12.64], [13.74, 12.16, 8.31], [4.36, 13.86, 12.02], [9.23, 5.51, 9.31], [1.65, 13.89, 3.34], [0.81, 12.14, 12.09], [9.63, 8.9, 13.58], [10.38, 9.12, 7.88], [2.35, 8.74, 14.11], [11.37, 0.69, 7.8], [0.86, 1.05, 6.48], [7.51, 6.22, 12.18], [2.87, 4.91, 1.06], [11.02, 9.64, 4.0], [0.7, 9.86, 3.26], [0.6, 8.82, 9.92], [12.61, 14.2, 1.29], [12.9, 6.06, 8.28], [3.97, 11.5, 1.5], [1.58, 4.54, 8.22], [3.41, 7.17, 3.53], [3.91, 10.6, 5.26], [5.11, 0.96, 2.11], [10.67, 6.32, 2.05], [1.06, 8.23, 6.56], [6.33, 8.8, 8.86], [0.76, 4.33, 4.53], [11.5, 13.2, 4.93], [1.81, 6.33, 11.53], [3.91, 10.22, 11.29], [4.33, 6.49, 6.64]]}}, "density": {"method": "The volume that VASP's r²SCAN+rVV10 gave after the learned potential's quench.", "known_error": "It was about 4% under the measured density in 32 chalcogenide glasses and films.", "g_per_cm3": 4.44}, "thermal_conductivity": {"method": "Calculated by the harmonic theory of Allen and Feldman, in r²SCAN+rVV10 without spin, by our plane-wave PAW DFT code. That relaxed the cell's atoms again at its volume, to 0.003 eV/Å, and found its force constants by perturbation theory, at 300 eV and Γ. They were interpolated to 4×4×4 wavevectors, with the long-ranged forces of the Born charges. A mode's diffusivity sums its couplings to the others by the heat flux, and we gave that sum's delta function a Gaussian's standard deviation of 0.43 meV, which is four spacings of the lower half of the modes. The modes have Bose–Einstein statistics, and the structure is frozen at every temperature. Anharmonicity, the long free paths of sound waves, any electrons' heat and a film's interfaces are left out.", "known_error": "It usually reads low, and it failed its check on changes. For about 35 chalcogenide glasses and films at room temperature, it gave a median of about 0.75 of the measured value, and 0.6 to 1.15 for eight in ten. Most bulk selenides read about 0.7, as did Ge₂Sb₂Te₅, the best-measured film, while one laboratory's films and two Te-rich glasses mostly read high. It followed the changes among bulk Ge–Ga–Se glasses, but among like tellurides it did worse than assuming none. Other temperatures are unchecked, and many such glasses soften or crystallise below 600 K.", "at_300_k_w_per_m_k": 0.169, "along_x_y_and_z_at_300_k_w_per_m_k": [0.221, 0.172, 0.112], "by_temperature_w_per_m_k": {"100 K": 0.15, "150 K": 0.16, "200 K": 0.165, "250 K": 0.167, "300 K": 0.169, "400 K": 0.17, "500 K": 0.171, "600 K": 0.171}}, "dielectric_response": {"method": "Perturbation theory in r²SCAN+rVV10 by our DFT code, on one shifted k-point, with the ions' part from the harmonic modes at Γ. One soft mode can dominate that part in a cell.", "known_error": "These weren't checked against measurements, and defect levels in a quenched cell's gap can inflate them. In 99 chalcogenide cells the electronic constant was a median 6% above that of a method in VASP, and the static one 9%. In this cell, the program warned that the k-points may be too few for this response.", "electronic_dielectric_constant": 9.03, "static_dielectric_constant": 12.5, "mean_born_charges_e": {"As": 0.05, "Ge": 2.12, "Se": -1.45}}, "run_times": ["r²SCAN+rVV10 relaxation, perturbation theory with a field and Allen–Feldman sums in our DFT code (103 atoms): 1,123 s on 16 vCPUs (AMD EPYC)."]}